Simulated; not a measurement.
{"formula": "CuGa2AsTe2", "space_group": "I-4m2", "property": "point defect", "of": {"defect": "Te on As's site"}, "method": {"name": "r²SCAN+rVV10 supercell at one k-point, searched from several starting structures in PBEsol, corrected for its size, and set against HSE06's band edges", "program": "VASP 6.6.1, with our DFT code for the band edges and the permittivity, and pydefect 0.10.1 for the correction", "known_error": "This sort of defect wasn't checked systematically, but donors' levels deeper than 0.1 eV were 0.4 eV from measured ones on average, and anion vacancies' 0.6 eV; formation energies were 0.5 eV off for Schottky and Frenkel pairs, nearly all in halides, and a like calculation of neutral oxygen vacancies was 0.8 eV off."}, "notes": ["Charges from +1 to −1 were calculated, in a supercell of 54 atoms whose images lie 12.4 Å apart. There, at one mean-value k-point, away from Γ, VASP relaxed eleven defect structures with PBEsol, and then, with r²SCAN+rVV10, the best at each charge that the defect held. A relaxation stops, often at its first step in the second functional, once it is predicted to gain under 4 meV more in the first or 8 meV in the second, and that gain is counted. One that runs out of steps may have up to 50 meV left. The size correction (after Kumagai and Oba) uses a static permittivity of 12.3 to 12.5 by axis, from our DFT code's perturbation theory with r²SCAN. That functional gives this crystal a direct gap of only 0.42 eV, so the permittivity is a rough one, from a coarse k-mesh that avoids the points of high symmetry.", "Only the nearest neighbours are listed, so longer bonds may be left out.", "The remaining notes are on the crystal's structure and ground state.", "The ground state's two gaps alone don't show whether spin–orbit coupling has inverted the bands.", "r²SCAN+rVV10 puts Cu's and Ag's filled d levels too high, so such a compound's gap is typically 0.6 to 1.1 eV too narrow, and can close.", "With spin–orbit coupling a gap in r²SCAN+rVV10 is usually too narrow, unless the bands are inverted, so it needn't be nearer the real one than the gap without."], "values": {"host_band_gap_eV": 0.94, "stable_charges": [1, 0], "transition_levels": [{"charges": "+1/0", "above_valence_band_eV": 0.93, "below_conduction_band_eV": 0.01, "kind": "shallow donor"}], "formation_energy_with_fermi_level_at_valence_band_top_eV": {"+1": 0.14, "0": 1.07, "-1": 2.71}, "formation_energy_with_fermi_level_in_mid_gap_eV": 0.61, "growth_for_these_energies": {"favours_the_defect": "most", "chemical_potentials_from_elements_at_0_K_eV": {"Te": -0.28, "As": -0.33}, "in_equilibrium_with": ["the phases into which the crystal would decompose, in its place", "solid GaAs from the Materials Project", "solid GaTe from the Materials Project"]}, "opposite_growth": {"chemical_potentials_from_elements_at_0_K_eV": {"Te": -0.2, "As": 0.0}, "in_equilibrium_with": ["the phases into which the crystal would decompose, in its place", "elemental As", "elemental Cu", "solid GaAs from the Materials Project", "solid CuGaTe₂ from the Materials Project"], "adds_to_formation_energy_eV": 0.25}}, "structure": {"cell": {"a": 4.141, "c": 17.755}, "sites": [["Cu", "2a", 0, 0, 0], ["Ga", "4e", 0, 0, 0.3266], ["As", "2c", 0, 0.5, 0.25], ["Te", "4f", 0, 0.5, 0.582]], "relaxed_in": "r²SCAN+rVV10", "starting_structure": "a calculated one, made by putting other elements into a structure from the Materials Project or the Crystallography Open Database and relaxing it with the learned potential PET-OMat"}, "ground_state": {"method": "r²SCAN+rVV10", "program": "our DFT code", "energy_above_hull_meV_per_atom": 17, "magnetic_order": "none"}, "notes_on_the_results": {"notes": ["Aligned by the mean electrostatic potential, HSE06's valence-band top lies 0.36 eV below r²SCAN+rVV10's, and its conduction-band bottom 0.19 eV above r²SCAN+rVV10's, whose gap is 0.40 eV with the supercell's settings. These values leave out spin–orbit coupling, which narrows the ground state's gap by 0.15 eV. Unless it is said below, a deep level stays put while those edges move, so its depth changes by that edge's shift.", "The level (+1/0) is shallow: no deeper state of its electron was found by a search that began in PBEsol, and a hydrogen-like model with a calculated band mass of 0.084 free-electron masses binds it by under 0.01 eV. No negative state was found to be stable in the gap (though the crossing (+1/−1) lies only 0.35 eV inside the conduction band).", "At a charge of +1, it has 4 Ga at 2.70 Å, where As had 4 Ga at 2.48 Å.", "At a charge of −1 it or the atoms near it can rearrange, but the best such structure that was found misses being stable by 0.70 eV where it comes nearest: it has 4 Ga at 2.63 to 2.80 Å, where As had 4 Ga at 2.48 Å, and one Ga atom has moved 1.7 Å off its site.", "These energies put the crystal 17 meV per atom above its competing phases of other formulas, which is within the functional's error, so it is taken as level with them, which narrows the chemical potentials' range or fixes them."]}, "run_times": {"this_property": ["Our DFT code, r²SCAN single point, 2 runs (6 atoms): 8 s (64 k-points) and 9 s (243 k-points) on 4 vCPUs (AMD EPYC).", "Our DFT code, r²SCAN single point with band energies, 3 runs (6 atoms): from 9 s (147 k-points, bands at 4 k-points) to 16 s (144 k-points, bands at 87 k-points) on 4 vCPUs (AMD EPYC), summing to 38 s.", "Our DFT code, HSE06 single point with band energies (6 atoms, 147 k-points, bands at 4 k-points): 87 s on 16 vCPUs (AMD EPYC).", "Our DFT code, HSE06 single point (6 atoms, 147 k-points): 37 s on 16 vCPUs (AMD EPYC).", "Our DFT code, r²SCAN DFPT permittivity and Born charges with their ground state (6 atoms, 64 k-points): 4.2 min on 4 vCPUs (AMD EPYC).", "Our DFT code, r²SCAN DFPT Γ-point phonons with their ground state (6 atoms, 64 k-points): 18 min on 4 vCPUs (AMD EPYC).", "pydefect, finite-size charge corrections, 11 runs: 2 to 3 s each on 4 vCPUs (AMD EPYC), summing to 23 s.", "Its runs, timed or not, include those on the perfect crystal, and any on an element, but not those behind its hull of competing phases."]}}